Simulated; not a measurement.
{"formula": "Co6Al5Ge", "space_group": "Cmmm", "property": "plasma frequency and Fermi velocity", "method": {"name": "r²SCAN", "program": "The DFT code and BoltzTraP2 26.3.1", "known_error": "In our tests on 28 metals, its plasma frequencies missed the measured ones by 13% in the median and were mostly too high, most of all in the magnets Fe and FeSn, at 1.7 and 2.6 times the measured."}, "notes": ["BoltzTraP2 interpolated the bands from 11996 irreducible k-points. The sums over the Fermi surface are at 300 K, without spin–orbit coupling, averaged over magnetic domains. The plasma frequency is Drude's, unscreened. All electrons are taken to have one mean free path λ, which isn't calculated. Correlations that make electrons heavier are left out.", "These are the figures of the magnetic order that is given, and can change much with that order.", "The remaining notes are on the crystal's structure and ground state.", "r²SCAN puts the magnetic metals Cr, Fe and Co too low in energy beside many of their compounds, so one that has been made can seem unstable, most of all where that element is among its competing phases.", "r²SCAN can give a metal moments that are too large, or that the real one lacks, and can choose the wrong order."], "caution": "The crystal's structure or ground state is in some doubt; see the notes after the results.", "values": {"plasma_frequency_eV": 4.1, "rms_fermi_velocity_1e5_m_per_s": 5.69, "resistivity_times_mean_free_path_1e-16_ohm_m2": 17.5, "lowest_plasma_frequency_eV": 3.88, "highest_plasma_frequency_eV": 4.43, "resistivity_times_mean_free_path_along_best_axis_1e-16_ohm_m2": 14.5, "resistivity_times_mean_free_path_along_worst_axis_1e-16_ohm_m2": 19.8}, "structure": {"cell": {"a": 3.999, "b": 12, "c": 5.723}, "sites": [["Co", "4k", 0, 0, 0.2547], ["Co", "8n", 0, 0.3354, 0.2516], ["Al", "2b", 0.5, 0, 0], ["Al", "4i", 0, 0.1671, 0], ["Al", "4j", 0, 0.1699, 0.5], ["Ge", "2c", 0.5, 0, 0.5]], "relaxed_in": "r²SCAN", "starting_structure": "a calculated one from the Alexandria database"}, "ground_state": {"method": "r²SCAN", "program": "dft", "energy_above_hull_meV_per_atom": 9, "magnetic_order": "antiferromagnetic"}, "notes_on_the_results": {"notes": ["The plasma frequency is 4.43 eV along c, 3.96 along a and 3.88 along b, with a root mean square of 4.10.", "The resistivity times λ is 14.5 × 10⁻¹⁶ Ω m² along c, 19.4 along a and 19.8 along b, with a harmonic mean of 17.5.", "The remaining notes are on the crystal's structure and ground state.", "In its magnetic order, a distortion strains the crystal by up to 1.3%, which is averaged out in the structure that is given."]}, "run_times": {"this_property": ["r²SCAN single point with band energies, 63 runs (24 atoms, 336 k-points, spin-polarised): from 53 s (bands at 88 k-points) to 2.8 min (bands at 320 k-points) on 16 vCPUs, summing to 84 min.", "BoltzTraP2, band interpolation and Boltzmann transport, 4 runs (24 atoms, 14 bands): from 5 s (88 irreducible k-points) to 16 s (1,539 irreducible k-points) on 4 vCPUs (Intel Xeon), summing to 35 s.", "BoltzTraP2, band interpolation and Boltzmann transport, 2 runs (24 atoms, 14 bands): 51 s (4,324 irreducible k-points) and 7.1 min (11,996 irreducible k-points) on 32 vCPUs.", "Together these used 27 vCPU-hours."]}}